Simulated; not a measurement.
{"step": "acac* → CH3CCHC(CH3)O* + O*", "abbreviations": {"acac": "acetylacetonate, C5H7O2"}, "face": "RuAl(100)", "about": "Part of a network of reactions for the thermal atomic layer deposition of RuAl on itself. The slab was cut from the crystal at rev-vdW-DF2's lattice (a = 2.993 Å), and is 8.8 Å thick, with its lowest 57% of atoms held and Al outermost. In rev-vdW-DF2 it had the lowest surface energy of 8 endings of 5 low-index faces that aren't polar, each in its smallest cell, at chemical potentials midway between those of the film's equilibria with its two neighbouring solids. In rev-vdW-DF2's tests of this slab with Cl, CO and an adatom, a finer k-mesh than the energies' moved an energy of adsorption by up to 0.02 eV (0.9%), a wider cell (where the site was the same) by 0.02 eV (0.9%), and more held layers by 0.02 eV (1.2%), where the percentages are of those energies' mean size.", "method": "Plane-wave PAW DFT in our DFT code. rev-vdW-DF2 made the structures and vibrations, from starts that learned potentials proposed, and r²SCAN+rVV10, optB88-vdW and RPBE are single points on those structures. optB88-vdW is close kin to rev-vdW-DF2, so their agreement shows little, and RPBE has no dispersion, so it binds large fragments too weakly. A star marks what is adsorbed. Each fragment is alone in its cell on a clean face, where a film that grows is crowded and rough. Energies are electronic, with no zero-point energy unless they say so. The slab is Al48Ru36, with its lowest 48 atoms held, in a cell of 1.07 nm² by 27.5 Å, with a dipole correction. Its k-mesh is 2×2 shifted for structures and 3×3 for energies, which are extrapolated from a Gaussian smearing of 0.2 eV. Each energy had a search for lower electronic states. rev-vdW-DF2's also tested for a magnet, and the other methods have spin only where it found one. Wavenumbers are with the slab held still, so by the reduced mass the stretch of a bond to one of its atoms is too low, by up to about half where that atom is much the lighter. Reactants and products are each at their lowest found, and apart, from runs that aren't among those timed here. Atoms count as bonded within 1.22 times the sum of their covalent radii plus 0.1 Å, and hollows of different stacking aren't told apart.", "search": "The learned potential PET-MAD began 18 scans and 40 guesses with the bonds half made, and refined the lowest, which it also tried at 24 other places. Another learned potential climbed from 32 copies of the lowest tops. DFT tried 3 of the lowest paths, and a lower one may exist. Moves between sites and conformers are taken to be faster than the step. One calculator jumped between all these structures, which is the likely cause of any warning on its trajectory's energy.", "known_errors": ["Against 15 barriers of small molecules on Ru, Rh, Ir and NiAl, derived from measurements (three are those of functionals that match molecular beams, one of them RPBE), the mean absolute error was 0.41 eV (46% of the mean size) in rev-vdW-DF2, 0.50 (55%) in r²SCAN+rVV10, 0.35 (39%) in optB88-vdW and 0.16 (18%) in RPBE. On average rev-vdW-DF2 put the 7 from the gas 0.56 eV (77%) too low, the 5 splittings on the surface 0.29 eV (31%) too low and the 3 recombinations 0.28 eV (22%) too high. In rev-vdW-DF2, 29 differences between them of over 0.2 eV (0.87 on average) were 58% off, and 86% had the right sign. So rev-vdW-DF2 missed our pass mark (0.2 eV and 25%, with differences under 50% off and 85% right in sign). RPBE met it. Trends between faces are barely tested. No measured case had a halogen, a precursor or a large ligand, or was on Mo or a silicide.", "A random 162 steps were searched again on PET-MAD alone, about three times as hard and from another seed. In rev-vdW-DF2 its top was over 0.1 eV lower (about 14% of a typical barrier) in 24, and that much higher in 11. Only 10 of the lower ones were converged saddles that lead to the products, and those were at most 0.5 eV lower.", "As a test of the program alone, VASP made r²SCAN+rVV10 single points on the same structures for 1099 steps of smaller fragments without spin. Its barriers differed from our DFT code's by a mean 0.004 eV (0.6% of their mean size), and by at most 0.03."], "outcome": "The top is a saddle that was converged on DFT's forces, with a negative curvature along its mode. DFT relaxations from its two sides gave the structures before and after it. Those could stop at 0.05 eV/Å, so either may be a shelf and no true minimum.", "top_above_the_reactants_eV": {"rev-vdW-DF2": 0.65, "r²SCAN+rVV10": 0.67, "optB88-vdW": 0.58, "RPBE": 0.64, "range": "0.09 eV, 14% of their mean size (0.09 eV without RPBE)"}, "reaction_energy_eV": {"rev-vdW-DF2": -0.13, "r²SCAN+rVV10": 0.04, "optB88-vdW": -0.24, "RPBE": -0.19, "range": "0.28 eV, 187% of their mean size (0.28 eV without RPBE)", "signs": "differ"}, "rates": {"about": "By transition-state theory, at kT/h over the highest in free energy of the top and the two sides, with no tunnelling, diffusion or count of equivalent paths. Where two fragments meet, a constant is per site, and is to be multiplied by both coverages. The adsorbate's atoms vibrate harmonically on a rigid slab, with imaginary modes and those under 50 cm⁻¹ raised to that, which understates the entropy of what is loosely bound.", "°C": [200, 300, 400], "forward": {"rev-vdW-DF2_zero_point_change_to_the_top_eV": -0.06, "rev-vdW-DF2_prefactor_over_the_top_at_300_°C_per_s": "1.5e+13", "log10_rate_constant_per_s": {"rev-vdW-DF2": [6.7, 7.9, 8.7], "r²SCAN+rVV10": [6.5, 7.7, 8.6], "optB88-vdW": [7.5, 8.5, 9.3], "RPBE": [6.8, 8.0, 8.8], "range": [1.0, 0.8, 0.7], "range_without_RPBE": [1.0, 0.8, 0.7]}}, "backward": {"rev-vdW-DF2_zero_point_change_to_the_top_eV": 0.0, "rev-vdW-DF2_prefactor_over_the_top_at_300_°C_per_s": "5.1e+12", "log10_rate_constant_per_s": {"rev-vdW-DF2": [4.3, 5.8, 6.8], "r²SCAN+rVV10": [6.0, 7.2, 8.0], "optB88-vdW": [3.9, 5.5, 6.6], "RPBE": [3.8, 5.4, 6.5], "range": [2.2, 1.8, 1.5], "range_without_RPBE": [2.1, 1.7, 1.4]}}}, "in_rev-vdW-DF2": {"apart": {"acac*": "O to 1 Al (×2); C to 1 Al (×2)", "CH3CCHC(CH3)O*": "C to 2 Al; O to 1 Al", "O*": "O to 2 Al"}, "along_the_path": {"before": {"eV_against_the_top_on_the_structures_mesh": -0.13, "parting_C5–O6_Å": 1.56, "bonded": "C to 1 Al; O to 2 Al; O to 1 Al"}, "top": {"eV_against_the_top_on_the_structures_mesh": 0.0, "parting_C5–O6_Å": 1.93, "bonded": "C to 1 Al; O to 2 Al; O to 1 Al"}, "after": {"eV_against_the_top_on_the_structures_mesh": -0.72, "parting_C5–O6_Å": 3.51, "bonded": "C to 1 Al; O to 2 Al; O to 1 Al"}}, "at_the_top": {"bonds_to_the_slab_Å": {"C5–Al(s)": [2.07], "O6–Al(s)": [1.82, 1.95], "O14–Al(s)": [1.8]}, "own_bonds_Å": {"C1–C5": 1.5, "C5–C7": 1.45, "C7–C9": 1.38, "C9–C10": 1.5, "C9–O14": 1.32}, "bader_charge_e": -2.58, "bader_charges_e": {"C1": 0.04, "C5": -0.4, "O6": -1.4, "C7": -0.06, "C9": 0.63, "C10": 0.02, "O14": -1.39}, "work_function_eV": {"clean": 3.36, "with_it": 3.55}, "largest_move_of_a_slab_atom_Å": 0.29, "wavenumbers_cm-1": "271i 60 94 105 135 166 203 209 239 261 272 321 402 441 515 531 588 597 798 903 947 964 1003 1011 1078 1168 1219 1338 1346 1368 1381 1413 1414 1425 1519 2811 2921 2924 2966 2976 2999 3038", "structure_Å": "C1 0.00 0.00 2.85; H2 0.73 0.67 3.34; H3 -0.62 -0.46 3.64; H4 -0.67 0.65 2.25; C5 0.75 -1.02 2.04; O6 -0.80 -1.90 1.30; C7 1.36 -2.05 2.84; H8 0.76 -2.45 3.68; C9 2.66 -2.51 2.79; C10 3.15 -3.53 3.78; H11 3.97 -3.10 4.38; H12 2.36 -3.88 4.45; H13 3.58 -4.39 3.24; O14 3.60 -2.08 1.97; Al(s) 1.56 -0.57 0.19; Al(s) -2.33 -1.45 0.17; Al(s) -0.06 -3.02 0.08; Al(s) 4.02 -2.19 0.22"}}, "run_times": ["a search for a fragment's poses with the learned potential PET-MAD (98 atoms): 300 s on 16 vCPUs (AMD EPYC).", "a search for a step's saddles with the learned potential PET-MAD (98 atoms): 866 s on 16 vCPUs (AMD EPYC).", "rev-vdW-DF2 search for a saddle and its ends in our DFT code, with the learned potential PET-MAD choosing the steps, 2 runs (98 atoms): 378 to 451 s each on 16 vCPUs (AMD EPYC).", "rev-vdW-DF2 relaxation of a slab in our DFT code (84 atoms): 28 s on 16 vCPUs (AMD EPYC).", "rev-vdW-DF2 single point on a slab in our DFT code, with a search for lower electronic states, 3 runs (84 to 98 atoms): 16 to 226 s each on 16 vCPUs (AMD EPYC).", "r²SCAN+rVV10 single point on a slab in our DFT code, with a search for lower electronic states, 2 runs (84 to 98 atoms): 99 to 105 s each on 16 vCPUs (AMD EPYC).", "optB88-vdW single point on a slab in our DFT code, with a search for lower electronic states, 2 runs (84 to 98 atoms): 30 to 41 s each on 16 vCPUs (AMD EPYC).", "RPBE single point on a slab in our DFT code, with a search for lower electronic states, 2 runs (84 to 98 atoms): 25 to 39 s each on 16 vCPUs (AMD EPYC).", "searches for saddles and their ends with a learned potential, and not DFT (98 atoms): 22 s on one shared H100.", "rev-vdW-DF2 force constants of an adsorbate by finite differences in our DFT code, 3 runs (98 atoms): 298 to 453 s each on 16 vCPUs (AMD EPYC)."]}